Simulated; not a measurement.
{"formula": "KAl2Br8", "space_group": "P-1", "property": "band gap", "method": {"name": "HSE06, without phonons or spin–orbit coupling", "program": "dft", "known_error": "We have no test on such magnets, and in our tests on 44 magnetic insulators of 3d metals HSE06 missed the measured gap by 0.7 eV on average."}, "notes": ["Whether the gap is direct is judged in the zone of the magnetic cell, which is twice as large as the crystal's primitive cell and folds its bands.", "The remaining notes are on the crystal's structure and ground state.", "r²SCAN+rVV10 can choose the wrong magnetic order, or give one to a crystal that really has none."], "caution": "The crystal's structure or ground state is in some doubt; see the notes after the results.", "values": {"band_gap_eV": 1.62, "gap_type": "indirect, but nearly direct", "least_direct_gap_eV": 1.65, "sizes_of_the_largest_moments_within_atomic_spheres_μB": {"Br": 0.32}}, "structure": {"cell": {"a": 6.448, "b": 7.798, "c": 7.911, "alpha": 75.87, "beta": 87.38, "gamma": 75.2}, "sites": [["K", "1a", 0, 0, 0], ["Al", "2i", 0.1952, 0.3231, 0.2762], ["Br", "2i", 0.1311, 0.7413, 0.7189], ["Br", "2i", 0.1805, 0.6167, 0.2868], ["Br", "2i", 0.3804, 0.1644, 0.5475], ["Br", "2i", 0.3845, 0.2272, 0.0496]], "relaxed_in": "r²SCAN+rVV10", "starting_structure": "a calculated one from the Alexandria database"}, "ground_state": {"method": "r²SCAN+rVV10", "program": "dft", "energy_above_hull_meV_per_atom": 75, "band_gap_eV": 0.85, "magnetic_order": "antiferromagnetic", "kind_of_order_is_decided_in_this_method": false}, "notes_on_the_results": {"notes": ["The remaining notes are on the crystal's structure and ground state.", "The crystal's relaxation began in space group C2/m with 11 atoms in the primitive cell, and didn't keep that symmetry.", "The magnetic order is undecided, since the lowest states are too close to rank with confidence.", "The gap depends on the order: in r²SCAN+rVV10 and on the same k-points, another state, with a net moment of 1.0 μB per formula unit, has a gap that is 0.06 eV narrower."]}, "run_times": {"this_property": ["HSE06 single point with band energies (22 atoms, 12 k-points, bands at 7 k-points, spin-polarised): 94 s on 32 vCPUs (Intel Xeon)."]}}